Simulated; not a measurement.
{"formula": "C4H9CuNO3", "space_group": "P2_1/c", "property": "orbital make-up of the electronic states", "method": {"name": "r²SCAN+rVV10, with Löwdin's projections of the states", "program": "our DFT code", "known_error": "In our tests on 61 crystals, our DFT code and VASP agreed within 0.05 eV on a centre and 1 point on a share nine times in ten, but another choice of orbitals often changes a share by 10 to 60% of itself, and typically moves a centre by 0.1 eV, or by 0.3 for an early metal's d and 0.7 for a metal's p."}, "notes": ["Our DFT code projects the states on free atoms' orbitals, made orthogonal by Löwdin's method, and our own script averages over energy, so counts and shares are approximate.", "A shell's centre is the mean energy of the middle 80% of its filled states, over all its element's atoms, and its marks are the means around their 10% and 90% points. Its count includes its share of the bonds, so a formally empty shell has one too.", "Energies are from the valence-band top, and states are counted down to −12 eV. A shell may have gaps between its marks, so its centre is a mean and needn't be a level. Weight in a distant band can pull a mark far out, and the centre too.", "The shares of the highest filled and the lowest empty state are means over any states that are degenerate with them. Those within 0.3 eV can differ, since a flatter band nearby can outweigh that state.", "The rest of the states lies in shells that aren't named, such as most elements' outer s, or in no orbital, as between the atoms. Most metals' empty p shells aren't projected on, so their neighbours' counts and shares take in part of that weight.", "The remaining notes are on the crystal's structure and ground state.", "r²SCAN binds monovalent Cu in oxides too weakly against divalent Cu and the metal, by about 0.1 eV for each Cu atom in our test against measurement. So it makes Cu₂O unstable against CuO and Cu, though the real one is stable.", "Without a U, the gap in r²SCAN+rVV10 of a compound with moments on an open d shell can be several times too narrow.", "r²SCAN+rVV10 can choose the wrong magnetic order, or give one to a crystal that really has none."], "caution": "Some of these results are doubtful; see the notes after them.", "structure": {"cell": {"a": 8.288, "b": 8.62, "c": 8.318, "beta": 99.54}, "sites": [["N", "4e", 0.1843, 0.1136, 0.3506], ["H", "4e", 0.1589, 0.2288, 0.3616], ["H", "4e", 0.1648, 0.0644, 0.4581], ["H", "4e", 0.26, 0.6954, 0.0579], ["H", "4e", 0.3411, 0.2291, 0.6495], ["H", "4e", 0.3445, 0.5696, 0.5468], ["H", "4e", 0.3507, 0.0872, 0.9114], ["H", "4e", 0.3812, 0.5333, 0.8386], ["H", "4e", 0.438, 0.149, 0.4283], ["H", "4e", 0.4818, 0.6543, 0.3339], ["Cu", "4e", 0.0151, 0.027, 0.1787], ["C", "4e", 0.1877, 0.6714, 0.1558], ["C", "4e", 0.3061, 0.0518, 0.0233], ["C", "4e", 0.3557, 0.0911, 0.3297], ["C", "4e", 0.3861, 0.1513, 0.1659], ["O", "4e", 0.1348, 0.0651, -0.001], ["O", "4e", 0.1427, 0.5302, 0.1651], ["O", "4e", 0.1551, 0.722, 0.745]], "relaxed_in": "r²SCAN+rVV10", "starting_structure": "a measured one from the Crystallography Open Database"}, "values": {"filled_shells": {"N 2p": {"electrons_per_atom": 4.0, "centre_eV": -6.04, "lower_mark_eV": -8.7, "upper_mark_eV": -2.3}, "H 1s": {"electrons_per_atom": 0.6, "centre_eV": -5.99, "lower_mark_eV": -10.2, "upper_mark_eV": -2.4}, "Cu 3d": {"electrons_per_atom": 9.3, "centre_eV": -1.94, "lower_mark_eV": -4.3, "upper_mark_eV": -0.6}, "C 2p": {"electrons_per_atom": 2.6, "centre_eV": -5.99, "lower_mark_eV": -9.1, "upper_mark_eV": -3.3}, "O 2p": {"electrons_per_atom": 4.8, "centre_eV": -4.15, "lower_mark_eV": -7.9, "upper_mark_eV": -1.2}}, "shares_within_0.3_eV_of_the_valence_band_top_percent": {"O 2p": 37, "Cu 3d": 36, "N 2p": 12, "H 1s": 6, "C 2p": 3, "the rest": 6}, "shares_within_0.3_eV_of_the_conduction_band_bottom_percent": {"Cu 3d": 59, "O 2p": 22, "N 2p": 8, "H 1s": 3, "C 2p": 2, "the rest": 5}, "shares_of_the_highest_filled_state_percent": {"O 2p": 37, "Cu 3d": 36, "N 2p": 14, "H 1s": 6, "C 2p": 3, "the rest": 5}, "shares_of_the_lowest_empty_state_percent": {"Cu 3d": 59, "O 2p": 22, "N 2p": 8, "H 1s": 3, "C 2p": 2, "the rest": 6}}, "ground_state": {"method": "r²SCAN+rVV10", "program": "our DFT code", "energy_above_hull_meV_per_atom": 170, "magnetic_order": "antiferromagnetic"}, "notes_on_the_results": {"notes": ["What a shell has below the lowest energy that is counted, as in the 2s bands of N, O and F, is left out, so its count can be short. That limit may run through a band here, so the marks and centres of H 1s may depend on it."]}, "run_times": {"this_property": ["Our DFT code, r²SCAN+rVV10 single point with density of states (72 atoms, 3×3×3 k-mesh, 7×7×7 k-mesh for the density of states, spin-polarised): 9.6 min on 16 vCPUs (AMD EPYC)."]}}